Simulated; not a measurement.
{"formula": "SrPdWO6", "space_group": "P312", "property": "infrared spectrum", "method": {"name": "r²SCAN, from the harmonic vibrations at Γ and the Born charges", "program": "dft", "known_error": "In our tests of r²SCAN on 200 measured infrared and Raman lines of 41 crystals, half of the frequencies were within 1.6% and nine in ten within 7%, soft ones worst, but no intensity was compared with a measurement."}, "notes": ["By symmetry, the optical modes are 3A1, seen in Raman spectra alone; 5A2, seen in infrared spectra alone; and 8E, seen in both Raman and infrared spectra.", "Only a few kinds of bond are examined in naming a mode's motion, so it may also stretch others.", "The lines are at their harmonic, transverse frequencies. Stability away from Γ wasn't calculated. Intensities are areas, averaged over directions and for a mole of the formula as it's written. A relative one has the largest as 100, and is null where symmetry forbids the line. Brackets give the direction of the field that is absorbed. Only the main shares of the kinetic energy are given.", "The values leave out spin–orbit coupling.", "The remaining notes are on the crystal's structure and ground state.", "In our tests on compounds of Rh, Ir, Pd, Pt or Au with oxygen or a halogen, the gap in r²SCAN was typically 30 to 50% narrower than HSE06's, which may itself be too wide."], "values": {"infrared_active_lines": 13, "strongest_line_cm-1": 480, "its_intensity_km_per_mol": 5272, "total_intensity_km_per_mol": 8266, "highest_polar_longitudinal_frequency_cm-1": 698, "lines": [{"frequency_cm-1": 92, "symmetry": "A2 (∥ c)", "relative_intensity": 3, "raman_active": false, "kinetic_energy": "O 34%, Pd 29%, Sr 21%"}, {"frequency_cm-1": 123, "symmetry": "E (⊥ c)", "relative_intensity": 3, "raman_active": true, "kinetic_energy": "Sr 81%"}, {"frequency_cm-1": 153, "symmetry": "A2 (∥ c)", "relative_intensity": 0, "raman_active": false, "kinetic_energy": "Sr 48%, W 39%"}, {"frequency_cm-1": 188, "symmetry": "E (⊥ c)", "relative_intensity": 5, "raman_active": true, "kinetic_energy": "O 78%"}, {"frequency_cm-1": 242, "symmetry": "A2 (∥ c)", "relative_intensity": 0, "raman_active": false, "kinetic_energy": "O 68%, Pd 19%"}, {"frequency_cm-1": 253, "symmetry": "E (⊥ c)", "relative_intensity": 8, "raman_active": true, "kinetic_energy": "O 50%, W 34%, Pd 16%"}, {"frequency_cm-1": 318, "symmetry": "A1", "relative_intensity": null, "raman_active": true, "kinetic_energy": "O 100%"}, {"frequency_cm-1": 322, "symmetry": "E (⊥ c)", "relative_intensity": 3, "raman_active": true, "kinetic_energy": "O 75%, Pd 24%"}, {"frequency_cm-1": 480, "symmetry": "E (⊥ c)", "relative_intensity": 100, "raman_active": true, "kinetic_energy": "O 79%, Pd 19%", "motion": "stretches Pd–O"}, {"frequency_cm-1": 510, "symmetry": "A2 (∥ c)", "relative_intensity": 2, "raman_active": false, "kinetic_energy": "O 97%", "motion": "stretches W–O"}, {"frequency_cm-1": 533, "symmetry": "E (⊥ c)", "relative_intensity": 3, "raman_active": true, "kinetic_energy": "O 100%", "motion": "stretches Pd–O"}, {"frequency_cm-1": 554, "symmetry": "A2 (∥ c)", "relative_intensity": 14, "raman_active": false, "kinetic_energy": "O 75%, Pd 20%", "motion": "stretches Pd–O"}, {"frequency_cm-1": 586, "symmetry": "E (⊥ c)", "relative_intensity": 3, "raman_active": true, "kinetic_energy": "O 98%", "motion": "stretches W–O"}, {"frequency_cm-1": 586, "symmetry": "A1", "relative_intensity": null, "raman_active": true, "kinetic_energy": "O 100%", "motion": "stretches Pd–O"}, {"frequency_cm-1": 611, "symmetry": "E (⊥ c)", "relative_intensity": 12, "raman_active": true, "kinetic_energy": "O 94%", "motion": "stretches W–O"}, {"frequency_cm-1": 773, "symmetry": "A1", "relative_intensity": null, "raman_active": true, "kinetic_energy": "O 100%", "motion": "stretches W–O"}]}, "structure": {"cell": {"a": 5.215, "c": 5.342}, "sites": [["Sr", "1a", 0, 0, 0], ["Pd", "1d", "1/3", "2/3", 0.5], ["W", "1f", "2/3", "1/3", 0.5], ["O", "6l", 0.3824, 0.0112, 0.702]], "relaxed_in": "r²SCAN", "starting_structure": "a calculated one from the Alexandria database"}, "ground_state": {"method": "r²SCAN", "program": "dft", "energy_above_hull_meV_per_atom": 86, "magnetic_order": "none"}, "notes_on_the_results": {"notes": ["The Born charges, as means over directions and each element's atoms, are 2.92 for Sr, 3.14 for Pd, 6.78 for W and −2.14 for O. A line's dipole needn't follow from the mean Born charges, since their principal values run from 1.17 to 4.12 for Pd, from 3.52 to 8.41 for W and from −3.73 to −0.74 for O."]}, "run_times": {"this_property": ["r²SCAN DFPT Γ-point phonons, permittivity and Born charges with their ground state (9 atoms, 5×5×5 k-mesh, further k-points of its own for the field's response): 22 s on 16 vCPUs (Intel Xeon)."]}}